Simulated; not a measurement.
{"formula": "Na2CdCoO4", "space_group": "I-4", "property": "magnetic ground state among collinear orders", "method": {"name": "r²SCAN+U (U = 2.3 eV on Co)", "program": "dft", "known_error": "On oxides and halides with a U in our tests, it told rightly whether a magnet has a net moment or is an antiferromagnet in 158 of 184, missed measured ordered moments by 0.3 μB on average, and gave an order to 10 of 11 that really have none. Its competing phases and elements may have used any of our builds. Put on one zero, their energies agreed within 0.13 meV per atom in nine of ten, but about one magnetic run in fifty ended in another state."}, "notes": ["The moments are spins alone, and a site's is that within a sphere whose radius is about 0.4 of its atom's shortest bond.", "In our tests on oxides, the gap in r²SCAN with a U missed measured ones by 0.5 eV on average, and was about as often too wide as too narrow."], "caution": "Some of these results are doubtful; see the notes after them.", "values": {"magnetic_order": "antiferromagnetic", "kind_of_order_is_decided_in_this_method": true, "net_moment_μB_per_formula_unit": 0.0, "site_moments_μB": {"Co": [2.18, -2.18], "O": [0.11, -0.11]}, "list_of_orders": [{"order": "the ground state's order (spins opposed in half of the Co–Co pairs at 5.17 Å, all at 5.54 Å and all at 6.73 Å)", "energy_meV_per_magnetic_atom": -22}, {"order": "spins opposed in half of the Co–Co pairs at 5.17 Å, all at 5.54 Å and none at 6.73 Å", "energy_meV_per_magnetic_atom": -22}, {"order": "spins opposed in half of the Co–Co pairs at 5.17 Å, half at 5.54 Å and all at 6.73 Å", "energy_meV_per_magnetic_atom": -12.1}, {"order": "spins opposed in all of the Co–Co pairs at 5.17 Å, none at 5.54 Å and none at 6.73 Å", "energy_meV_per_magnetic_atom": -3.9}, {"order": "parallel spins", "energy_meV_per_magnetic_atom": 0}]}, "structure": {"cell": {"a": 5.544, "c": 6.731}, "sites": [["Na", "2a", 0, 0, 0], ["Na", "2c", 0, 0.5, 0.25], ["Cd", "2b", 0, 0, 0.5], ["Co", "2d", 0, 0.5, 0.75], ["O", "8g", 0.2038, 0.2726, 0.6685]], "relaxed_in": "r²SCAN+U (U = 2.3 eV on Co)", "starting_structure": "a calculated one from the Alexandria database"}, "ground_state": {"method": "r²SCAN+U", "program": "dft", "energy_above_hull_meV_per_atom": 109}, "notes_on_the_results": {"notes": ["By their coarse meshes of k-points, the list's energies can be several meV off.", "Spins are opposed in half of the Co–Co pairs at 5.17 Å and in all at 5.54 Å. The spins form (111) layers 1.7 Å apart, two up and two down.", "This is the lowest state found from seven collinear starts. The list's distances and energies, per Co, are from rougher runs with fewer k-points, on the structure relaxed from parallel spins. With the full k-points, and relaxed only where that promised a gain, this state lies 22 meV per Co below parallel spins. Relaxing this order promised next to no gain, so its structure is the one to which the parallel start relaxed. The list leaves out further states, from −2.1 up.", "The electrons with a U may settle in several states, and this is the lowest that a search found in this cell."]}}